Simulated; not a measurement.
{"formula": "Ta4SiSb2", "space_group": "I4/mcm", "property": "electric field gradients and quadrupole couplings", "method": {"name": "r²SCAN", "program": "dft", "known_error": "In our tests on 74 crystals, 83 quadrupole couplings of various elements lay typically 10% from the measured ones, and within 25% four times in five, though small ones can be far off."}, "notes": ["The gradients are for atoms at rest. Vzz is the tensor's principal value of largest size. A coupling is the size of eQVzz/h, for the isotope's tabulated quadrupole moment Q (Stone, IAEA, INDC(NDS)-0833, 2021).", "Spin–orbit coupling is left out, which can move the gradients at and beside Ta and Sb. In our tests it moved some heavy elements' by next to nothing, and Bi's in Bi₂Se₃ by over half."], "caution": "Some of these results are doubtful; see the notes after them.", "structure": {"cell": {"a": 10.41, "c": 4.884}, "sites": [["Ta", "16k", 0.0849, 0.2049, 0], ["Si", "4a", 0, 0, 0.25], ["Sb", "8h", 0.1404, 0.6404, 0]], "relaxed_in": "r²SCAN", "starting_structure": "a guess, made by putting other elements into another crystal's structure, and relaxing or resizing it with learned potentials"}, "values": {"sites": {"Ta": {"Vzz_1e21_V_per_m2": 12.6, "asymmetry": 0.69, "isotope": "181Ta", "quadrupole_coupling_size_MHz": 965, "highest_NQR_line_MHz": 196}, "Si": {"Vzz_1e21_V_per_m2": 2.69, "asymmetry": 0.0}, "Sb": {"Vzz_1e21_V_per_m2": 6.83, "asymmetry": 0.03, "Vzz_axis": "along c", "isotope": "121Sb", "quadrupole_coupling_size_MHz": 89.7, "highest_NQR_line_MHz": 26.9}}}, "ground_state": {"method": "r²SCAN", "program": "dft", "energy_above_hull_meV_per_atom": 31, "magnetic_order": "none"}, "notes_on_the_results": {"notes": ["By Löwdin's projections, Sb's p orbital along the axis of Vzz holds 1.17 electrons, and the two across it 1.20 each on average. These counts move charge from anions to cations, so they compare only between sites with like neighbours, and to about 0.03 electron. In our tests an imbalance of under 0.2 electron followed the gradient poorly.", "At Ta and Si, a coarser mesh of k-points may change the gradient by up to a quarter, or by 0.04 × 10²¹ V/m² where it is small."]}, "run_times": {"this_property": ["r²SCAN single point with electric field gradients (14 atoms, 648 k-points): 9 s on 16 vCPUs (AMD EPYC).", "r²SCAN single point with electric field gradients (14 atoms, 320 k-points): 27 s on 4 vCPUs (Intel Xeon).", "r²SCAN single point (14 atoms, 320 k-points): 34 s on 4 vCPUs (Intel Xeon).", "Together these used 6.5 vCPU-minutes."]}}